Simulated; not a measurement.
{"formula": "Ba4Cu", "space_group": "Cmce", "property": "one free layer's structure and bands, and the energy to peel it off the crystal", "method": {"name": "r²SCAN+rVV10", "program": "dft", "known_error": "Layers with moments or a Hubbard U are all but untested against measurement, and in our tests of r²SCAN+rVV10 on others its exfoliation energies lay within the wide scatter of measurements for three crystals and 35% under the one measurement for a fourth, and of gapless layers only graphene has been compared, whose work function it put 0.3 eV too low."}, "notes": ["Energies are for each Å² that the layer has in the crystal.", "The layer's values leave out spin–orbit coupling.", "The free layer keeps the order of spins that it has within the crystal, and no other was tried.", "r²SCAN can give a metal moments that the real one lacks, so the layer's may be false, and so may the bands that it has with them.", "The layer was relaxed with about 14 Å of vacuum between its images, keeping its symmetry, and wasn't tested for distortions or unstable vibrations. Its cell is converged to about 0.3% by its stress, with any steps made between relaxations in fixed cells.", "The space group and the ground state are the bulk crystal's, as are the sizes of the errors in the later notes, though their warnings about the method hold for the layer too.", "The remaining notes are on the crystal's structure and ground state.", "r²SCAN+rVV10 can give a metal moments that are too large, or that the real one lacks, and can choose the wrong order."], "caution": "Some of these results are doubtful; see the notes after them.", "structure": {"free_layer": {"layer_group_in_its_standard_setting": "pman", "cell": {"a": 7.449, "b": 9.392, "gamma": 90.0}, "columns": ["element", "x", "y", "height_Å"], "atoms": [["Ba", 0.749, 0.5, -2.482], ["Ba", 0.751, 0.0, -2.482], ["Ba", 0.25, 0.25, -1.199], ["Ba", 0.25, 0.75, -1.199], ["Ba", 0.75, 0.25, 1.199], ["Ba", 0.75, 0.75, 1.199], ["Ba", 0.249, 0.0, 2.482], ["Ba", 0.251, 0.5, 2.482], ["Cu", 0.0, 0.0, 0.0], ["Cu", 0.5, 0.5, 0.0]], "relaxed_in": "r²SCAN+rVV10"}, "bulk_crystal": {"cell": {"a": 9.191, "b": 15.889, "c": 7.351}, "sites": [["Ba", "8e", 0.25, 0.0843, 0.25], ["Ba", "8f", 0, 0.1647, 0.7441], ["Cu", "4a", 0, 0, 0]], "relaxed_in": "r²SCAN+rVV10", "starting_structure": "a calculated one from the Alexandria database"}}, "values": {"exfoliation_energy_meV_per_Å2": 45.9, "exfoliation_energy_meV_per_atom": 310, "layer_band_gap_eV": 0.0, "layer_states_at_fermi_level_per_eV_per_atom": 0.99, "layer_work_function_eV": 2.39, "layer_magnetic_order": "ferromagnetic", "layer_net_moment_μB_per_formula_unit": 0.86, "layer_thickness_between_outermost_nuclei_Å": 4.96, "layer_strain_when_freed_percent": {"least": 1.3, "greatest": 2.2}, "layer_spacing_in_the_crystal_Å": 7.94, "shortest_contact_between_layers_Å": 4.57}, "ground_state": {"method": "r²SCAN+rVV10", "program": "dft", "energy_above_hull_meV_per_atom": 35, "magnetic_order": "ferromagnetic"}, "notes_on_the_results": {"notes": ["Those differ slightly, which adds to the error of any difference between the runs, and can by itself fail a check.", "The shortest contact between the crystal's layers is Ba–Ba, which may be partly a chemical bond, unlike those in the van der Waals crystals of our tests."]}, "run_times": {"this_property": ["r²SCAN+rVV10 single point, 6 runs (10 atoms, 432 k-points, spin-polarised): 71 s to 3.9 min each on 16 vCPUs (AMD EPYC), summing to 14 min.", "r²SCAN+rVV10 single point, 3 runs (10 atoms, 48 k-points, spin-polarised, cell with vacuum): 2.9 to 20 min each on 16 vCPUs (AMD EPYC), summing to 40 min.", "r²SCAN+rVV10 relaxation in a fixed cell, 8 runs (10 atoms, 48 k-points, spin-polarised, cell with vacuum): from 3.8 min (2 steps) to 18 min (5 steps) on 16 vCPUs (AMD EPYC), summing to 70 min.", "r²SCAN+rVV10 single point with band energies (10 atoms, 48 k-points, bands at 70 k-points, spin-polarised, cell with vacuum): 3.8 min on 16 vCPUs (AMD EPYC).", "Together these used 34 vCPU-hours."]}}